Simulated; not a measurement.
{"formula": "YMg2MnH8", "space_group": "P-3m1", "property": "orbital make-up of the electronic states", "method": {"name": "r²SCAN, with Löwdin's projections of the states", "program": "our DFT code", "known_error": "In our tests on 61 crystals, our DFT code and VASP agreed within 0.05 eV on a centre and 1 point on a share nine times in ten, but another choice of orbitals often changes a share by 10 to 60% of itself, and typically moves a centre by 0.1 eV, or by 0.3 for an early metal's d and 0.7 for a metal's p."}, "notes": ["Our DFT code projects the states on free atoms' orbitals, made orthogonal by Löwdin's method, and our own script averages over energy, so counts and shares are approximate.", "A shell's centre is the mean energy of the middle 80% of its filled states, over all its element's atoms, and its marks are the means around their 10% and 90% points. Its count includes its share of the bonds, so a formally empty shell has one too.", "Energies are from the valence-band top, and states are counted down to −12 eV, or −17 for Y 4d. A shell may have gaps between its marks, so its centre is a mean and needn't be a level. Weight in a distant band can pull a mark far out, and the centre too.", "The shares of the highest filled and the lowest empty state are means over any states that are degenerate with them. Those within 0.3 eV can differ, since a flatter band nearby can outweigh that state.", "The rest of the states lies in shells that aren't named, such as most elements' outer s, or in no orbital, as between the atoms. Most metals' empty p shells aren't projected on, so their neighbours' counts and shares take in part of that weight.", "The d shell of Y is wide enough to take in part of the neighbours' states, so its weight in the filled states can be too high.", "The remaining notes are on the crystal's structure and ground state.", "The gap in r²SCAN is typically 20 to 30% too narrow, by our tests."], "values": {"filled_shells": {"Y 4d": {"electrons_per_atom": 1.9, "centre_eV": -3.77, "lower_mark_eV": -6.0, "upper_mark_eV": -0.9}, "Mn 3d": {"electrons_per_atom": 6.5, "centre_eV": -1.03, "lower_mark_eV": -4.3, "upper_mark_eV": -0.1}, "H 1s": {"electrons_per_atom": 1.3, "centre_eV": -4.45, "lower_mark_eV": -7.3, "upper_mark_eV": -2.9}}, "shares_within_0.3_eV_of_the_valence_band_top_percent": {"Mn 3d": 90, "Y 4d": 3, "H 1s": 2, "the rest": 5}, "shares_within_0.3_eV_of_the_conduction_band_bottom_percent": {"Y 4d": 90, "Mn 3d": 4, "H 1s": 1, "the rest": 6}, "shares_of_the_highest_filled_state_percent": {"Mn 3d": 95, "H 1s": 1, "the rest": 4}, "shares_of_the_lowest_empty_state_percent": {"Y 4d": 93, "the rest": 6}}, "structure": {"cell": {"a": 4.477, "c": 5.85}, "sites": [["Y", "1a", 0, 0, 0], ["Mg", "2d", "1/3", "2/3", 0.3795], ["Mn", "1b", 0, 0, 0.5], ["H", "2d", "1/3", "2/3", 0.044], ["H", "6i", 0.1647, 0.8353, 0.6675]], "relaxed_in": "r²SCAN", "starting_structure": "a calculated one from the Alexandria database"}, "ground_state": {"method": "r²SCAN", "program": "our DFT code", "energy_above_hull_meV_per_atom": 17, "magnetic_order": "none"}, "run_times": {"this_property": ["Our DFT code, r²SCAN single point with density of states (12 atoms, 245 k-points, 1,960-point k-mesh for the density of states): 9 s on 16 vCPUs (Intel Xeon)."]}}